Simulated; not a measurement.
{"formula": "Y6TeO12", "space_group": "R-3", "property": "point defect", "of": {"defect": "interstitial O"}, "method": {"name": "r²SCAN supercell at one k-point, searched from several starting structures in PBEsol, corrected for its size, and set against HSE06's band edges", "program": "VASP 6.6.1, with our DFT code for the band edges and the permittivity, and pydefect 0.10.1 for the correction", "known_error": "This sort of defect wasn't checked systematically, but donors' levels deeper than 0.1 eV were 0.4 eV from measured ones on average, and anion vacancies' 0.6 eV; formation energies were 0.5 eV off for Schottky and Frenkel pairs, nearly all in halides, and a like calculation of neutral oxygen vacancies was 0.8 eV off."}, "notes": ["Charges from +2 to −2 were calculated, in a supercell of 76 atoms whose images lie 9.8 Å apart. There, at one mean-value k-point, away from Γ, VASP relaxed 19 defect structures with PBEsol, and then, with r²SCAN, the best at each charge that the defect held. A relaxation stops, often at its first step in the second functional, once it is predicted to gain under 4 meV more in the first or 8 meV in the second, and that gain is counted. One that runs out of steps may have up to 50 meV left. The size correction (after Kumagai and Oba) uses a static permittivity of 13.5 to 14.3 by axis.", "Each charge's spin was chosen at a k-point that splits degenerate levels, and in PBEsol unless another came close there, so a higher one may be the true one. Only its likeliest places were calculated, so a lower one may have been missed. Only the nearest neighbours are listed, so longer bonds may be left out.", "The remaining notes are on the crystal's structure and ground state.", "The gap in r²SCAN is typically 20 to 30% too narrow, by our tests."], "caution": "Some of these results are doubtful; see the notes after them.", "structure": {"cell": {"a": 9.784, "c": 9.333}, "sites": [["Y", "18f", 0.0415, 0.2532, 0.6441], ["Te", "3a", 0, 0, 0], ["O", "18f", 0.0318, 0.2241, 0.4011], ["O", "18f", 0.0408, 0.185, 0.8888]], "relaxed_in": "r²SCAN", "starting_structure": "a calculated one from the Materials Project"}, "values": {"stable_charges": null, "transition_levels": null, "formation_energy_with_fermi_level_at_valence_band_top_eV": null, "formation_energy_with_fermi_level_in_mid_gap_eV": null}, "ground_state": {"method": "r²SCAN", "program": "our DFT code", "energy_above_hull_meV_per_atom": 0, "magnetic_order": "none"}, "notes_on_the_results": {"notes": ["The band edges are HSE06's, by our DFT code, 4.7 eV apart. Aligned by the mean electrostatic potential, HSE06's valence-band top lies 0.77 eV below r²SCAN's, and its conduction-band bottom 0.33 eV above r²SCAN's, whose gap is 3.64 eV with the supercell's settings. These values leave out spin–orbit coupling, which hardly changes the ground state's gap. Unless it is said below, a deep level stays put while those edges move, so its depth changes by that edge's shift.", "The defect's levels aren't settled, since at a charge of −2 a run didn't finish or didn't settle.", "The study goes on without counting those runs of the defect, so none of the numbers below is settled. That leaves no calculated state at a charge of −2, though one there may be stable. It may lie far lower, so any formation energy below may be far too high, and any charge beyond those that were calculated is a guess. As the Fermi level rises through the gap, the defect's charge goes from +1 to 0, then −1. (+1/0) lies 0.95 eV above the valence-band top and 3.79 eV below the conduction-band bottom. (0/−1) lies 4.02 eV above the valence-band top and 0.73 eV below the conduction-band bottom.", "At a charge of −1, with one unpaired electron and 76% of the atoms' spin on one Te and four O, it has 1 O at 1.48 Å. At a charge of 0, it has 1 O at 1.48 Å. At a charge of +1, with one unpaired electron and 69% of the atoms' spin on three O, it has 1 O at 1.43 Å.", "Formation energy, not settled: 2.49 eV with the Fermi level in mid-gap (1.53 eV at the valence-band top and 1.76 eV at the conduction-band bottom), under the conditions of growth that favour the defect most, with a chemical potential, counted from the element at 0 K, of −1.10 eV for O, in equilibrium with O₂ gas at 1000 K and 1 bar. Under the conditions that favour it least, it costs 1.08 eV more.", "At a charge of +1 the defect can capture an electron from the conduction-band bottom, which frees 3.79 eV. Its luminescence isn't settled, since its levels aren't, so these numbers are only for information. The atoms then move, by 2.7 amu^½ Å in mass-weighted distance, and give 0.84 eV to phonons, so the emission peaks at 2.95 eV. Of that relaxation, 0.32 eV is the correction for the cell's size, mostly for the ions' polarisation beyond it. The motion and its forces are only those within the cell. By the forces that set off that motion, the phonons' mean energy is 59 meV, and so the Huang–Rhys factor is 14. That makes the band 0.52 eV wide at half its height in the cold, and 0.58 eV at 300 K. The two states' parabolas cross 2.6 eV up, which is the classical barrier to capture without light. Any error in HSE06's gap passes into these energies.", "At a charge of −2 at least one starting structure didn't settle, or rearranged the whole cell, and is left out."]}, "run_times": {"this_property": ["Our DFT code, r²SCAN single point (19 atoms, 54 k-points): 10 s on 4 vCPUs (AMD EPYC).", "Our DFT code, HSE06 single point with band energies (19 atoms, 3×3×3 k-mesh, bands at 1 k-point): 40 s on 16 vCPUs (AMD EPYC).", "Our DFT code, r²SCAN single point with band energies (19 atoms, 100 k-points, bands at 4 k-points): 16 s on 4 vCPUs (AMD EPYC).", "Our DFT code, r²SCAN DFPT Γ-point phonons, permittivity and Born charges with their ground state (19 atoms, 54 k-points, further k-points of its own for the field's response): 41 s on 16 vCPUs (AMD EPYC).", "pydefect, finite-size charge corrections, 14 runs: 2 to 3 s each on 4 vCPUs (AMD EPYC), summing to 35 s.", "Its runs, timed or not, include those on the perfect crystal, and any on an element, but not those behind its hull of competing phases."]}}